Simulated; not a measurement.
{"formula": "Y2ScN3", "space_group": "P-3m1", "property": "point defect", "of": {"defect": "Sc vacancy"}, "method": {"name": "r²SCAN supercell at one k-point, searched from several starting structures in PBEsol, corrected for its size, and set against HSE06's band edges", "program": "VASP 6.6.1, with our DFT code for the band edges and the permittivity, and pydefect 0.10.1 for the correction", "known_error": "This sort of defect wasn't checked systematically, but donors' levels deeper than 0.1 eV were 0.4 eV from measured ones on average, and anion vacancies' 0.6 eV; formation energies were 0.5 eV off for Schottky and Frenkel pairs, nearly all in halides, and a like calculation of neutral oxygen vacancies was 0.8 eV off."}, "notes": ["Charges from +3 to −3 were calculated, in a supercell of 54 atoms whose images lie 10.1 Å apart. There, at one mean-value k-point, away from Γ, VASP relaxed 28 defect structures with PBEsol, and then, with r²SCAN, the best at each charge that the defect held. A relaxation stops, often at its first step in the second functional, once it is predicted to gain under 4 meV more in the first or 8 meV in the second, and that gain is counted. One that runs out of steps may have up to 50 meV left. The size correction (after Kumagai and Oba) uses a static permittivity of 67 to 70 by axis.", "At a charge of −1 or above, the vacancy's holes can bond the anions around it in many ways. So further starting structures brought those anions together, or moved one towards the empty site. The most promising new structures, if any, were also relaxed in r²SCAN, and count where it finds them clearly lower. A still lower one isn't ruled out.", "Only the nearest neighbours are listed, so longer bonds may be left out."], "caution": "Some of these results are doubtful; see the notes after them.", "values": {"host_band_gap_eV": 0.99, "stable_charges": null, "transition_levels": [{"charges": "-1/-3", "above_valence_band_eV": null, "below_conduction_band_eV": null}], "formation_energy_with_fermi_level_at_valence_band_top_eV": {"+3": 5.29, "-1": null, "-2": 7.84, "-3": 7.89}, "formation_energy_with_fermi_level_in_mid_gap_eV": 6.4, "growth_for_these_energies": {"favours_the_defect": "most", "chemical_potentials_from_elements_at_0_K_eV": {"Sc": -3.33}, "in_equilibrium_with": ["the phases into which the crystal would decompose, in its place", "N₂ gas at 1000 K and 1 bar", "solid ScN from the Materials Project"]}, "opposite_growth": {"chemical_potentials_from_elements_at_0_K_eV": {"Sc": -0.44}, "in_equilibrium_with": ["the phases into which the crystal would decompose, in its place", "elemental Y", "solid ScN from the Materials Project", "solid YN from the Materials Project"], "adds_to_formation_energy_eV": 2.89}}, "structure": {"cell": {"a": 3.373, "c": 8.256}, "sites": [["Y", "2d", "1/3", "2/3", 0.3266], ["Sc", "1a", 0, 0, 0], ["N", "1b", 0, 0, 0.5], ["N", "2d", "1/3", "2/3", 0.8458]], "relaxed_in": "r²SCAN", "starting_structure": "a calculated one from the Open Quantum Materials Database"}, "ground_state": {"method": "r²SCAN", "program": "our DFT code", "energy_above_hull_meV_per_atom": 51, "magnetic_order": "none"}, "notes_on_the_results": {"notes": ["Aligned by the mean electrostatic potential, HSE06's valence-band top lies 0.45 eV below r²SCAN's, and its conduction-band bottom 0.07 eV above r²SCAN's, whose gap is 0.46 eV with the supercell's settings. Unless it is said below, a deep level stays put while those edges move, so its depth changes by that edge's shift.", "At a charge of −3, its 6 nearest N (at first 2.33 Å away) move about 0.2 Å outwards. At a charge of +3, one N atom nearby moves 2.1 Å, and then has 2 N at 1.35 Å.", "These energies put the crystal 51 meV per atom above its competing phases of other formulas, so it is taken as level with them, which narrows the chemical potentials' range or fixes them.", "The following capture's numbers are only for information, and aren't settled, since the energy of one of its two charges isn't. At a charge of +2 the defect can capture a hole from the valence-band top, which frees 0.71 eV. The atoms then move, by 5.2 amu^½ Å in mass-weighted distance, and give 0.96 eV to phonons, which is more than that, so it gives off no light. By the forces that set off that motion, the phonons' mean energy is 44 meV, and so the Huang–Rhys factor is 22. The two states' parabolas cross 0.02 eV up, which is the classical barrier to capture without light. Any error in HSE06's gap passes into these energies. This capture is at the level (+3/+2), 0.71 eV above the valence-band top and 0.29 eV below the conduction-band bottom. That isn't among the levels above, since the state at a charge of +2 misses being stable by 0.27 eV where it comes nearest. In that state, with one unpaired electron and 66% of the atoms' spin on two N, one N atom nearby moves 2.3 Å, into the empty site, and then has 1 N at 1.22 Å.", "These further numbers aren't settled. By r²SCAN's own states, at +3, +2, +1, 0, −1, −2 and −3, (−1/−2) lies 1.15 eV inside the valence band, (+3/−3) lies 0.43 eV above the valence-band top and (+2/+1) lies 0.01 eV inside the conduction band. A carrier in a wide orbital is counted from its band edge there, and moves with it from r²SCAN to HSE06. The energy of so spread a hole depends on the cell. At its one k-point, the perfect crystal's highest filled level lies 0.38 eV below the valence-band top.", "With the Fermi level at the conduction-band bottom, Y on Sc's site and a distant vacancy of Y together cost 0.7 eV less, so there this vacancy may turn into such a pair. Whether a charge more positive than −1 is stable isn't known, since that turns on an energy that this method can't give.", "These numbers aren't settled, and are only for information. The charges that came out stable are +3 and −3. With the Fermi level at the valence-band top, the formation energy came out at 5.99 eV at a charge of +2, 7.67 eV at 0 and 7.84 eV or less at −1. A bound isn't a run's energy, but that of the next charge with a weakly bound carrier added. Counted from the valence-band top, the runs put the level (+3/−3) at 0.43 eV.", "N₂ is taken as no richer than at 1000 K and 1 bar, and all else is at 0 K. No growth is in equilibrium with so unstable a crystal. Its own atoms' chemical potentials are on average 0.05 eV higher than those that are used, and one element's may be many times that, which would shift the formation energies, but not the levels.", "The remaining notes are on the crystal's structure and ground state.", "In r²SCAN, a gap as narrow as this crystal's is often half the real one, or less."]}, "run_times": {"this_property": ["Our DFT code, r²SCAN single point (6 atoms, 144 k-points): 4 s on 4 vCPUs (Intel Xeon 6975P-C).", "Our DFT code, HSE06 single point with band energies (6 atoms, 243 k-points, bands at 1 k-point): 21 s on 16 vCPUs (AMD EPYC).", "Our DFT code, r²SCAN single point with band energies (6 atoms, 243 k-points, bands at 4 k-points): 7 s on 4 vCPUs (Intel Xeon Platinum 8488C).", "Our DFT code, r²SCAN DFPT Γ-point phonons, permittivity and Born charges with their ground state (6 atoms, 243 k-points, 1,125-point k-mesh for the density and further k-points of its own for the field's response): 87 s on 4 vCPUs (AMD EPYC 9R45).", "pydefect, finite-size charge corrections, 37 runs: 1 to 3 s each on 4 vCPUs, summing to 77 s.", "Its runs, timed or not, include those on the perfect crystal, and any on an element, but not those behind its hull of competing phases."]}}